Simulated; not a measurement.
{"formula": "MgAg2", "space_group": "I4/mmm", "property": "electric field gradients and quadrupole couplings", "method": {"name": "r²SCAN", "program": "dft", "known_error": "In our tests on 74 crystals, 83 quadrupole couplings of various elements lay typically 10% from the measured ones, and within 25% four times in five, though small ones can be far off."}, "notes": ["The gradients are for atoms at rest. Vzz is the tensor's principal value of largest size. A coupling is the size of eQVzz/h, for the isotope's tabulated quadrupole moment Q (Stone, IAEA, INDC(NDS)-0833, 2021)."], "caution": "Some of these results are doubtful; see the notes after them.", "values": {"sites": {"Mg": {"Vzz_1e21_V_per_m2": 0.25, "asymmetry": 0.0, "Vzz_axis": "along c (towards a neighbouring Ag)", "isotope": "25Mg", "quadrupole_coupling_size_MHz": 1.19, "highest_NQR_line_MHz": 0.357}, "Ag": {"Vzz_1e21_V_per_m2": -1.87, "asymmetry": 0.0}}}, "structure": {"cell": {"a": 3.368, "c": 9.347}, "sites": [["Mg", "2a", 0, 0, 0], ["Ag", "4e", 0, 0, 0.3349]], "relaxed_in": "r²SCAN", "starting_structure": "a calculated one from the Alexandria database"}, "ground_state": {"method": "r²SCAN", "program": "dft", "energy_above_hull_meV_per_atom": 15, "magnetic_order": "none"}, "notes_on_the_results": {"notes": ["At Mg, a coarser mesh of k-points changes the gradient by 8%.", "At Ag, a coarser mesh of k-points may change the gradient by up to a quarter, or by 0.04 × 10²¹ V/m² where it is small."]}, "run_times": {"this_property": ["r²SCAN single point with electric field gradients (3 atoms, 18,432 k-points): 8 s on 16 vCPUs (AMD EPYC).", "r²SCAN single point with electric field gradients (3 atoms, 6,912 k-points): 13 s on 4 vCPUs (AMD EPYC).", "Together these used 3.0 vCPU-minutes."]}}